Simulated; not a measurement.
{"formula": "Eu5Pt2", "space_group": "C2/c", "property": "magnetic moments under pressure", "method": {"name": "r²SCAN, from cells of slightly less and more volume with the shape and atoms relaxed, at 0 K", "program": "dft", "known_error": "In our tests of r²SCAN on three strongly magnetic metals, the net moment's fall with pressure was within 12% of the measured one in two of them, but three times too small in YFe₂, and in 29 crystals whose d ln m/d ln V was 1 or more, another meta-GGA found no magnetic order in half, and typically differed by a factor of two in the rest."}, "notes": ["The values leave out spin–orbit coupling.", "The remaining notes are on the crystal's structure and ground state.", "r²SCAN puts Eu's filled 4f levels too high, which narrows the gap of a compound of divalent Eu or closes it, and its volume can be 5% too small.", "r²SCAN can choose the wrong magnetic order in a metal."], "values": {"log_moment_slope_with_log_volume": -0.02, "hydrostatic_bulk_modulus_GPa": 35.2}, "structure": {"cell": {"a": 16.604, "b": 6.787, "c": 7.738, "beta": 97.31}, "sites": [["Eu", "4e", 0, 0.076, 0.25], ["Eu", "8f", 0.0906, 0.3906, 0.9201], ["Eu", "8f", 0.2182, 0.0754, 0.3198], ["Pt", "8f", 0.1092, 0.2084, 0.5803]], "relaxed_in": "r²SCAN", "starting_structure": "a calculated one from the Materials Project"}, "ground_state": {"method": "r²SCAN", "program": "dft", "energy_above_hull_meV_per_atom": 0, "magnetic_order": "ferromagnetic"}, "notes_on_the_results": {"notes": ["With 2% less and more volume (steps of 0.02 in ln V), and the shape and atoms relaxed, in the same magnetic order, the pressure changes by +0.74 and −0.67 GPa, which is a bulk modulus of 35.2 GPa. Each 1% of volume changes a by 0.39%, b by 0.41% and c by 0.20%, and the angles too.", "The integral of the spin density's size, which is 5.27 μB per atom, changes by +0.03% when squeezed and by −0.04% when stretched, so d ln m/d ln V is −0.02. The net moment changes by +0.018 and −0.021 μB per formula unit."]}, "run_times": {"this_property": ["r²SCAN relaxation in a fixed cell, 7 runs (14 atoms, 216 k-points, spin-polarised): from 2.0 min (2 steps) to 3.3 min (3 steps) on 16 vCPUs (Intel Xeon), summing to 18 min."]}}